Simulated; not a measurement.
{"formula": "SrMnTeO6", "space_group": "P312", "property": "electronic permittivity and Born charges", "method": {"name": "HSE06 perturbation theory, with the ions held, on the structure from r²SCAN+U (U = 1.7 eV on Mn), in its magnetic order and averaged over that order's domains", "program": "dft", "known_error": "In our tests of HSE06 on 15 magnetic insulators, beside four in which it gave no value or didn't finish, the electronic permittivity was typically 6% from the measured one, and no crystal's mean error was much over 10%, except in two compounds of Eu, whose values were 20 and 51% too high."}, "notes": ["The indices and the reflectance, at normal incidence, hold well below the gap and above the vibrations, and the polarisability is by Clausius and Mossotti's relation. A single permittivity is a mean over directions, and the single index and the reflectance follow from the mean electronic permittivity. The principal indices are listed lowest first, and the birefringence is their spread.", "Tensors have x along a and y in the plane of a and b, and a Born tensor is that of the atom at its site's listed position, with a row for each direction of the field.", "The structure's stability wasn't tested in HSE06.", "The values leave out spin–orbit coupling.", "The remaining notes are on the crystal's structure and ground state.", "In our tests on oxides, the gap in r²SCAN with a U missed measured ones by 0.5 eV on average, and was about as often too wide as too narrow.", "r²SCAN+U can choose the wrong magnetic order, or give one to a crystal that really has none."], "values": {"electronic_permittivity": 3.84, "refractive_index": 1.96, "principal_refractive_indices": [1.724, 2.066, 2.066], "birefringence": 0.342, "reflectance_below_the_gap": 0.105, "electronic_polarisability_Å3_per_formula_unit": 14.1, "electronic_permittivity_tensor": [[4.27, 0, 0], [0, 4.27, 0], [0, 0, 2.97]], "born_charges_e": [{"site": "Sr", "mean": 2.77, "tensor": [[2.44, 0, 0], [0, 2.44, 0], [0, 0, 3.43]]}, {"site": "Mn", "mean": 3.67, "tensor": [[4.47, 0, 0], [0, 4.47, 0], [0, 0, 2.06]]}, {"site": "Te", "mean": 4.92, "tensor": [[6.16, 0, 0], [0, 6.16, 0], [0, 0, 2.44]]}, {"site": "O", "mean": -1.89, "tensor": [[-2.25, -0.63, 0.09], [-0.89, -2.11, 0.55], [-0.07, 0.49, -1.32]]}]}, "structure": {"cell": {"a": 5.084, "c": 5.42}, "sites": [["Sr", "1a", 0, 0, 0], ["Mn", "1d", "1/3", "2/3", 0.5], ["Te", "1f", "2/3", "1/3", 0.5], ["O", "6l", 0.0029, 0.3803, 0.6977]], "relaxed_in": "r²SCAN+U (U = 1.7 eV on Mn)", "starting_structure": "a calculated one from the Alexandria database"}, "ground_state": {"method": "r²SCAN+U", "program": "dft", "energy_above_hull_meV_per_atom": 0, "magnetic_order": "antiferromagnetic"}, "run_times": {"this_property": ["HSE06 single point (36 atoms, 9 k-points, spin-polarised): 55 s on 16 vCPUs (AMD EPYC).", "HSE06 DFPT permittivity and Born charges with their ground state (36 atoms, 9 k-points, further k-points of its own for the field's response, spin-polarised): 7.5 min on 32 vCPUs (AMD EPYC).", "Together these used 4.2 vCPU-hours."]}}